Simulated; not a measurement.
{"formula": "K3Fe5(PO4)6", "space_group": "C2/c", "property": "band gap", "method": {"name": "HSE06, without phonons or spin–orbit coupling", "program": "dft", "known_error": "In our tests on 44 magnetic insulators of 3d metals, HSE06 missed the measured gap, mostly an edge of absorption, by 0.7 eV on average, and was usually too wide."}, "notes": ["Whether the gap is direct is judged in the zone of the magnetic cell, which is twice as large as the crystal's primitive cell and folds its bands.", "Excitations within a partly filled d shell can absorb light far below this gap.", "The remaining notes are on the crystal's structure and ground state.", "r²SCAN+U can choose the wrong magnetic order, or give one to a crystal that really has none."], "caution": "The crystal's structure or ground state is in some doubt; see the notes after the results.", "structure": {"cell": {"a": 6.484, "b": 31.124, "c": 10.731, "beta": 90.14}, "sites": [["K", "4e", 0, 0.5596, 0.25], ["K", "8f", 0.1479, 0.1382, 0.5133], ["Fe", "4c", 0.25, 0.25, 0], ["Fe", "4e", 0, 0.307, 0.25], ["Fe", "4e", 0, 0.6895, 0.25], ["Fe", "8f", 0.2468, 0.4501, 0.078], ["P", "4e", 0, 0.2184, 0.25], ["P", "4e", 0, 0.7784, 0.25], ["P", "8f", 0.1463, 0.3511, 0.002], ["P", "8f", 0.2472, 0.4696, 0.3765], ["O", "8f", 0.0043, 0.347, 0.1148], ["O", "8f", 0.013, 0.3529, 0.8826], ["O", "8f", 0.0373, 0.2547, 0.8592], ["O", "8f", 0.0381, 0.2517, 0.1413], ["O", "8f", 0.0552, 0.055, 0.5934], ["O", "8f", 0.0643, 0.4437, 0.4277], ["O", "8f", 0.1881, 0.1941, 0.7246], ["O", "8f", 0.1885, 0.809, 0.7775], ["O", "8f", 0.2066, 0.1874, 0.0024], ["O", "8f", 0.2278, 0.1076, 0.9901], ["O", "8f", 0.2259, 0.4782, 0.2351], ["O", "8f", 0.2489, 0.4848, 0.9336]], "relaxed_in": "r²SCAN+U (U = 2.5 eV on Fe)", "starting_structure": "a measured one from the Crystallography Open Database"}, "values": {"band_gap_eV": 3.36, "gap_type": "direct", "least_direct_gap_eV": 3.36, "sizes_of_the_largest_moments_within_atomic_spheres_μB": {"Fe": 4.08, "O": 0.12}}, "ground_state": {"method": "r²SCAN+U", "program": "dft", "energy_above_hull_meV_per_atom": 0, "band_gap_eV": 2.31, "magnetic_order": "antiferromagnetic"}, "notes_on_the_results": {"notes": ["The remaining notes are on the crystal's structure and ground state.", "A non-collinear magnetic order, of which none was calculated, is likely to be lower."]}, "run_times": {"this_property": ["HSE06 single point with band energies (152 atoms, 2 k-points, bands at 3 k-points, spin-polarised): 4.6 min on 32 vCPUs (AMD EPYC)."]}}